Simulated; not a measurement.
{"formula": "SrNdH5", "space_group": "I4_1md", "property": "band gap", "method": {"name": "HSE06, without phonons or spin–orbit coupling", "program": "our DFT code", "known_error": "In our tests on six semiconductors with 4f electrons in the core, HSE06's gap was narrower than the measured one, mostly an edge of absorption, by 0.35 eV on average and by up to 0.6."}, "notes": ["Real 4f levels can lie within the gap, and absorb light below it.", "The remaining notes are on the crystal's structure and ground state.", "Nd is calculated as trivalent, with its 4f electrons held in the core, so their moment and levels are left out. Its PAW file is pslibrary's, regenerated with an added f projector that was set by agreement with VASP."], "values": {"band_gap_eV": 1.54, "gap_type": "direct", "valence_top_at": "Γ", "conduction_bottom_at": "Γ", "least_direct_gap_eV": 1.54}, "structure": {"cell": {"a": 5.671, "c": 10.839}, "sites": [["Sr", "4a", 0, 0, 0], ["Nd", "4a", 0, 0, 0.469], ["H", "4a", 0, 0, 0.245], ["H", "16c", 0.2188, 0.2718, 0.8636]], "relaxed_in": "r²SCAN", "starting_structure": "a calculated one, made by putting other elements into a structure from the Materials Project or the Crystallography Open Database and relaxing it with the learned potential PET-OMat"}, "ground_state": {"method": "r²SCAN", "program": "our DFT code", "energy_above_hull_meV_per_atom": 13, "band_gap_eV": 1.1, "magnetic_order_without_4f_moments": "none"}, "run_times": {"this_property": ["Our DFT code, HSE06 single point with band energies (14 atoms, 5×5×5 k-mesh, bands at 1 k-point): 23 s on 16 vCPUs (AMD EPYC)."]}}